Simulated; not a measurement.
{"film": "amorphous In–Ga–Zn oxide (In:Ga:Zn = 10:1:1)", "defect": "an added H₂ molecule", "series": "H₂ molecules in amorphous In–Ga–Zn oxide (In:Ga:Zn = 10:1:1), from site to site", "method": "Plane-wave PAW DFT in our DFT code, at the one k-point (¼, ¼, ¼) and at the film's own fixed lattice. r²SCAN found the structures, with the middle of a smooth cutoff at 330 eV in the searches and then at 540 eV. HSE06, DD-PBE0 and HISS are single points at those structures, at 510 eV. DD-PBE0 has 1/ε∞ = 0.25 of exact exchange, by the film's calculated ε∞, and HISS is a double range-separated hybrid. An even number of electrons was relaxed without spin, and then tested for a lower magnetic state in r²SCAN, but in the hybrids only at saddles with a narrow gap. \"HSE06, relaxed\" is no single point, but has each structure converged again in HSE06. At each charge DFT relaxed starting structures about the site, and for a full shell that stayed there a learned potential proposed more. The lowest form at the site was taken, which needn't be the lowest in the cell. Where hops were searched, it then settled, step by step, into any lower minimum that it reaches with its electrons kept, either over less than 0.2 eV or, if that minimum is no hop away, by a way no higher than its lowest hop. Values are for the settled form unless they say otherwise. Only intact H₂ was searched, and a split pair may lie lower. Its turning is treated as a harmonic vibration, which is crude in a wide void. A formation energy has the Fermi level at the conduction edge, counts O from ½O₂ and H from ½H₂ at rest, and has Kumagai and Oba's correction for a charge's images. A level (q/q′) is the Fermi level at which those charges tie. Levels are counted from the same method's conduction edge in the perfect cell, with its atoms at rest, so a negative one is in the gap and a positive one in the band. That edge is at Γ, from a 2×2×2 mesh. Electrons that spread over more than a quarter of the atoms are the band's, and give no value. Atoms' shares and charges, lengths and harmonic wavenumbers are r²SCAN's. A free energy adds the ideal gas and three modes for each atom that comes or goes, and no other change in the film's vibrations or edges. To see whether the glass itself had relaxed, each full shell's form was undone, with any missing O put back in the best of up to 25 holes. A form one hop away wasn't, and may include such a gain. It's the end of one of the lowest few hops, and others may end lower. In, Ga and Zn count as bonded to O within 2.65, 2.35 and 2.5 Å, and to H within 2.45, 2.2 and 2.25. A bond to O is broken or made if it passes that by 0.15 Å on both sides. Coordinates are in Å from the O, the vacant site, the H or the middle of two H.", "film's_making": "The film is modelled by 7 cubic, periodic and stoichiometric cells of 177 atoms, with no surface and no hydrogen of their own. A learned potential cooled each from a melt, at 30 K/ps from 1,900 to 700 K, at no pressure. Most compositions were cooled more slowly, but those like this one then tend to crystallise. 1 more of this film's cells was dropped for beginning to crystallise. r²SCAN relaxed the cells to zero pressure, though a cube keeps a shear stress of about 1 GPa, and aged them: it put a vacancy (neutral, and +2) or a proton at each O, or a hydride beside each metal atom, relaxed, undid that and relaxed again, and kept any form that was over 0.04 eV lower with no O–O or metal–metal bond. A wider search can still find lower ones. A sputtered or ALD film isn't made so, and its structure may differ.", "known_errors": "At 34 sites r²SCAN's search was repeated with twice the effort and another seed. Of their 60 forms, 49 kept their energy within 0.05 eV. Seven came out lower, by up to 0.4 eV (about 30% of r²SCAN's gap), and four higher, by up to 0.75. Forms in five compositions were relaxed again in cells eight times as large, in r²SCAN at the lower cutoff and with no new search. Some bare vacancies then gave their electrons to the band, and fell by 0.4 to 1.5 eV (30% of r²SCAN's gap or more), so the small cell can hold forms that a film wouldn't. They were all three neutral ones whose filled level lay within 0.3 eV of the conduction edge, three of 13 from there to 0.7, and seven of nine at +1 within 0.6, but none of 13 deeper forms. With electrons kept at the defect, 39 levels moved by 0.05 eV (root mean square; 4% of that gap), and 81 formation energies by 0.06, but 20 others, in which more than five atoms move over 0.5 Å, by 0.18 (15%). At the same structures, 16 r²SCAN levels differed in VASP by 0.04 eV, and 40 formation energies by 0.07 (root mean squares; 3 and 5% of the gap). From each method's conduction edge, 29 levels lay on average 0.57 eV higher in r²SCAN than in the RPA with G₀W₀'s edge, and 0.40 higher in HSE06 (19 and 14% of G₀W₀'s gap). DD-PBE0's and HISS's differed from the RPA's by 2 and 5% of it (root mean squares), though their gaps are 17% wider.", "lab_check": "We found no measured energy of H₂ in such a film, so that is unchecked. In crystalline ZnO, r²SCAN's harmonic H–H stretch was 1.4% under the one that measured lines imply.", "cell": {"atoms": "In60 Ga6 Zn6 O105", "side_Å": 13.34, "film's_density_g/cm³": 6.57}, "site": "cell 1, site 138, an O that was chosen beside its cell's widest void", "cell's_gap_eV": {"r²SCAN": 1.03, "HSE06": 2.08, "DD-PBE0": 2.76, "HISS": 2.98, "HSE06, relaxed": 2.15}, "charges": [{"charge": "0", "starting_structures": "33, of which 4 went to another place or bonding", "hydrogen_is": "H₂", "hydrogen": [{"nearest_O_Å": 2.684, "other_H_Å": 0.752, "Bader_charge_e": -0.06}, {"nearest_O_Å": 2.323, "other_H_Å": 0.752, "Bader_charge_e": 0.05}], "from_the_chosen_site_Å": 2.98, "film's_change": {"furthest_move": "O by 0.06 Å"}, "atoms_within_3.5_Å_xyz": "H 0.27 -0.11 0.24; H -0.27 0.11 -0.24; O -1.87 1.36 -1.37; Zn -1.11 -2.45 -0.35; O -2.38 -1.51 0.66; O 0.59 -1.00 2.75; O 2.60 0.69 -1.33; In 1.86 2.37 -0.39; In -1.68 -0.76 2.44; O 1.95 1.81 1.69; O 0.21 -0.49 -3.13; O 0.05 3.21 0.47; Ga -1.32 2.99 -0.71; O 2.43 -2.39 -0.09; O -1.49 1.31 2.83", "H's_wavenumbers_cm⁻¹": [4240, 556, 421, 346, 261, 175], "formation_energy_eV": {"r²SCAN": -0.04, "HSE06": 0.06, "DD-PBE0": 0.06, "HISS": 0.02, "HSE06, relaxed": 0.06}, "a_lower_form_one_hop_away": {"hop": "from H₂ to one H on metal and a hydroxyl", "barrier_in_r²SCAN_eV": 0.25, "formation_energy_eV": {"r²SCAN": -0.38, "HSE06": -0.32, "DD-PBE0": -0.33, "HISS": -0.33, "HSE06, relaxed": -0.33}}, "to_add_for_a_free_energy_eV": {"for its H, against 0.05 bar of H₂": {"100 °C": 0.55, "250 °C": 0.75, "400 °C": 0.94}}}], "note_on_the_runs": "A run of rough relaxations has up to four, with the time of all and the steps of the longest.", "run_times": ["rough r²SCAN relaxations of a search, in our DFT code, 11 runs (177 to 179 atoms): 60 to 827 s each on 8 vCPUs (AMD EPYC).", "relaxations with a learned potential, and not DFT (179 atoms): 4 s on one shared H100.", "r²SCAN relaxation and single point, in our DFT code (179 atoms): 241 s on 8 vCPUs (AMD EPYC).", "single points in HSE06, DD-PBE0, HISS, with the search for lower states, in our DFT code, 2 runs (177 to 179 atoms): 41 to 46 s each on one H200.", "HSE06 relaxation and single point, in our DFT code, 2 runs (177 to 179 atoms): 21 to 24 s each on one H200.", "r²SCAN force constants by finite differences, in our DFT code (179 atoms): 484 s on 8 vCPUs (AMD EPYC).", "the molecule H₂ in each method, in our DFT code (2 atoms): 65 s on one H200.", "r²SCAN relaxation and single point, in our DFT code (177 atoms): 14 s on one H200.", "single points in r²SCAN, HSE06, DD-PBE0, HISS, with the search for lower states, in our DFT code (177 atoms): 138 s on one H200.", "single points in HSE06, with the search for lower states, in our DFT code (177 atoms): 45 s on one H200."]}